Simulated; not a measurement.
{"formula": "ScMoO4", "space_group": "Pbcn", "property": "effective masses", "method": {"name": "r²SCAN+U without spin–orbit coupling or phonons, as the bare bands' conductivity masses, averaged over each edge's carriers at 300 K", "program": "The DFT code and BoltzTraP2 26.3.1"}, "notes": ["A carrier's mass is the harmonic mean over directions.", "The distance to the next band is the least at one k-point, among the states within 0.1 eV of the edge.", "The moments are held in their order, which a real crystal may have lost at 300 K. Another order, even of nearly the same energy, can halve or double a heavy mass.", "Values are capped at 50 mₑ. A heavier mass is only rough, and the interpolation's noise can make it far too light.", "These masses can depend strongly on the U, and with the same U two codes differed by a quarter in one of our tests. Real carriers in such a crystal may hop as small polarons, which are left out.", "Coordinates of k are in the reciprocal axes of the conventional cell.", "The remaining notes are on the crystal's structure and ground state.", "The gap in r²SCAN+U may be too narrow, but a U on Mo or W can also open a gap in a crystal that is really a metal.", "r²SCAN+U can choose the wrong magnetic order, or give one to a crystal that really has none.", "A U can give moments to a compound with one d electron that really has none, as it does the metal SrVO₃, and VO₂, whose ions really pair."], "caution": "Some of these results are doubtful; see the notes after them.", "structure": {"cell": {"a": 4.747, "b": 5.75, "c": 10.144}, "sites": [["Sc", "4a", 0, 0, 0], ["Mo", "4c", 0, 0.3385, 0.25], ["O", "8d", 0.2041, 0.281, 0.0925], ["O", "8d", 0.2389, 0.0553, 0.3263]], "relaxed_in": "r²SCAN+U (U = 2.7 eV on Mo)", "starting_structure": "a calculated one from the Alexandria database"}, "values": {"electron_mass_mₑ": 2.4, "electron_masses_by_direction_mₑ": {"along c": 2.1, "along a": 2.3, "along b": 3.0}, "electron_density_of_states_mass_mₑ": 2.0, "effective_density_of_conduction_states_at_300_K_per_cm3": 7.2e+19, "conduction_bottom_at": "Γ", "distance_to_the_next_conduction_band_of_its_spin_eV": 0.06, "hole_mass_mₑ": 3.1, "hole_masses_by_direction_mₑ": {"along a": 1.8, "along b": 2.5, "along c": "over 50"}, "hole_density_of_states_mass_mₑ": 5.9, "effective_density_of_valence_states_at_300_K_per_cm3": 3.6e+20, "valence_top_at": "near k = (0, 0.36, 0.46)", "distance_to_the_next_valence_band_of_its_spin_eV": 0.0}, "ground_state": {"method": "r²SCAN+U", "program": "dft", "energy_above_hull_meV_per_atom": 37, "magnetic_order": "antiferromagnetic"}, "notes_on_the_results": {"notes": ["Holes, whose edge lies at a point near k = (0, 0.36, 0.46): 1.84 mₑ along a, 2.48 along b and 100 along c, with a harmonic mean of 3.14. Their density-of-states mass, with all bands and valleys, is 5.93 mₑ. At the edge's own wavevector, the next band of its spin lies 0.31 eV lower. Among the states within 0.1 eV of the edge, that vertical distance falls to zero."], "on_the_method": {"known_error": "We have no test on magnets or on bands as narrow as its holes', whose masses depend strongly on the functional and the U, and whose real carriers often hop as small polarons."}}, "run_times": {"this_property": ["r²SCAN+U single point with band energies, 7 runs (24 atoms, 144 k-points, spin-polarised): from 27 s (bands at 1 k-point) to 1.8 min (bands at 320 k-points) on 16 vCPUs (AMD EPYC), summing to 8.1 min.", "BoltzTraP2, band interpolation and Boltzmann transport (24 atoms, 14 bands, 562 irreducible k-points): 19 s on 4 vCPUs (AMD EPYC).", "Together these used 2.2 vCPU-hours."]}}